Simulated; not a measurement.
{"formula": "Ti2AlN", "space_group": "P6_3/mmc", "property": "surface energy and work function", "of": {"face": "(1 0 -1 0)", "terminations": ["2 N, with Ti2Al at 0.86 Å beneath it as cut", "Ti2Al, with Ti2Al at 0.86 Å beneath it as cut"]}, "method": {"name": "r²SCAN on a slab", "program": "dft", "known_error": "In our r²SCAN tests, work functions were 0.2 eV too low on average and up to 0.7 (37 faces of 16 crystals), and five elements' mean surface energies within 21% of measurement; compounds' are untested."}, "notes": ["The surface stress is rough: in our test on one face of a metal, it went from 0.8 to 1.9 N/m with the mesh and the thickness.", "The cut breaks 24.7 Ti–Ti (2.90 to 2.98 Å), 14.8 Ti–N (2.08 Å), 9.9 Al–Al (2.98 Å) and 9.9 Ti–Al (2.82 Å) bonds per nm², for the two new faces together.", "The slab's two sides differ, so its energy and stress are their means, and any pair of numbers is in the order of the terminations.", "The slab is bare and stoichiometric. A learned potential (PET-OMat) chose its cut and starting positions, from which r²SCAN relaxed it, with its middle held. A reconstruction may have been missed, and no other thickness was tried."], "structure": {"cell": {"a": 2.977, "c": 13.607}, "sites": [["Ti", "4f", "1/3", "2/3", 0.5857], ["Al", "2c", "1/3", "2/3", 0.25], ["N", "2a", 0, 0, 0]], "relaxed_in": "r²SCAN", "starting_structure": "a calculated one from the Materials Project", "slab": {"atoms": 32, "thickness_A": 10.3, "surface_cell": {"a": 2.98, "b": 13.61, "gamma": 90.0}}}, "values": {"mean_surface_energy_J_per_m2": 2.51, "work_function_eV": [4.76, 3.88], "mean_tensile_surface_stress_averaged_over_directions_N_per_m": 0.1, "outer_atoms_move_out_from_slab_middle_A": [{"N": -0.16}, {"Ti": -0.06, "Al": -0.2}]}, "ground_state": {"method": "r²SCAN", "program": "dft", "energy_above_hull_meV_per_atom": 0, "magnetic_order": "none"}, "notes_on_the_results": {"notes": ["Another cut of this face gives 2.42 J/m²."]}, "run_times": {"this_property": ["The learned potential PET-OMat, first guess at the structure, which DFT may not use (8 atoms): 10 s on 4 vCPUs (AMD EPYC).", "The learned potential PET-OMat, screening and relaxations of candidate slabs, 3 runs (at most 112 atoms): from 17 s (1 face) to 2.0 min (13 faces) on 16 vCPUs (Intel Xeon), summing to 3.0 min.", "r²SCAN relaxation in a fixed cell (8 atoms, 169 k-points, cell with vacuum, 5 steps): 32 s on 4 vCPUs (AMD EPYC).", "r²SCAN relaxation in a fixed cell, 4 runs (cell with vacuum): from 2.9 min (32 atoms, 39 k-points, 5 steps) to 20 min (80 atoms, 21 k-points, 6 steps) on 16 vCPUs, summing to 34 min.", "r²SCAN single point, 4 runs (8 atoms): from 9 s (1,805 k-points) to 81 s (1,976 k-points) on 4 vCPUs (AMD EPYC), summing to 2.9 min.", "r²SCAN single point, 6 runs: from 32 s (16 atoms, 1,040 k-points) to 7.1 min (80 atoms, 40 k-points, cell with vacuum) on 16 vCPUs (AMD EPYC), summing to 14 min.", "Together these used 14 vCPU-hours.", "These runs were for 5 cuts of its faces together."]}}